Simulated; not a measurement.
{"formula": "CrFe2AlC", "space_group": "P4/mmm", "property": "relaxed structure and formation energy", "method": {"name": "r²SCAN", "program": "dft", "known_error": "On magnetic metals in our tests, it missed measured formation enthalpies by 0.08 eV per atom and volumes by 2% on average. Its competing phases and elements may have used any of our builds. Put on one zero, their energies agreed within 0.13 meV per atom in nine of ten, but about one magnetic run in fifty ended in another state."}, "notes": ["A learned potential took the relaxation's first steps, and DFT finished it. No distortion of lower symmetry was looked for, except any that an order of spins or orbitals brings, so the crystal may be unstable against one.", "The hull is built from a list of measured and predicted phases of these elements, in the same method. Most of those were relaxed by a learned potential and then loosely by DFT, which in a few left the potential's cell as it was.", "In our tests the cohesive energies of 22 transition metals missed by 0.4 eV per atom on average, and a compound carries its elements' errors in proportion.", "The states at the Fermi level are averaged over about 0.1 eV.", "Our list of phases has no other structure of this formula, so none was compared.", "r²SCAN puts the magnetic metals Cr, Fe and Co too low in energy beside many of their compounds, so one that has been made can seem unstable, most of all where that element is among its competing phases. In our tests, the formation energies of CoSb, Co₂P, Zr₂Co, HfCo₂, FeGe, FeSi and Cr₃Si lay about 0.1 to 0.2 eV per atom above measured ones, but those of Pt's alloys with Cr or Fe (CrPt₃, FePt, FePt₃ and Fe₃Pt) lay about as far below.", "r²SCAN can give a metal moments that are too large, or that the real one lacks, and can choose the wrong order."], "values": {"formation_energy_eV_per_atom": -0.013, "energy_above_hull_meV_per_atom": 124, "cohesive_energy_eV_per_atom": 4.82, "band_gap_eV": 0.0, "states_at_fermi_level_per_eV_per_atom": 0.49, "unenhanced_sommerfeld_coefficient_mJ_per_K2_per_mol_of_atoms": 1.16, "density_g_per_cm3": 6.01, "volume_Å3_per_atom": 11.19, "magnetic_order": "ferrimagnetic", "kind_of_order_is_decided_in_this_method": true, "net_moment_μB_per_formula_unit": 0.36, "dimensions_of_bonding": 3, "is_polar": false, "nearest_neighbours_Å": {"Fe–C": 1.9, "Cr–C": 1.93, "Cr–Al": 2.69}, "neighbours": {"Cr": "2 C at 1.93 Å (180° apart), 4 Al at 2.69 Å and 8 Fe at 2.71 Å", "Fe": "2 C at 1.90 Å (180° apart), 4 Fe at 2.69 Å, 4 Cr at 2.71 Å and 4 Al at 2.71 Å", "Al": "4 Cr at 2.69 Å and 8 Fe at 2.71 Å [cuboctahedron]", "C": "4 Fe at 1.90 Å and 2 Cr at 1.93 Å [CFe₄Cr₂ octahedron]"}, "shortest_distances_of_other_pairs_Å": {"Cr–Cr": 3.81, "Al–Al": 3.81}, "lowest_mixture_of_other_formulas": [{"formula": "Fe2Al", "space_group": "P-3m1", "share_of_atoms": 0.6, "formation_energy_eV_per_atom": -0.227, "structure_is_from": "Alexandria"}, {"formula": "Cr3C2", "space_group": "Pnma", "share_of_atoms": 0.333, "formation_energy_eV_per_atom": -0.004, "structure_is_from": "the Materials Project"}, {"formula": "C", "share_of_atoms": 0.067}], "energy_above_that_mixture_meV_per_atom": 124}, "structure": {"cell": {"a": 3.808, "c": 3.859}, "sites": [["Cr", "1a", 0, 0, 0], ["Fe", "2e", 0, 0.5, 0.5], ["Al", "1c", 0.5, 0.5, 0], ["C", "1b", 0, 0, 0.5]], "relaxed_in": "r²SCAN", "before_relaxation": {"source": "a calculated one from the Alexandria database", "space_group": "P4/mmm", "cell": {"a": 3.761, "c": 3.86}, "sites": [["Cr", "1a", 0, 0, 0], ["Fe", "2e", 0, 0.5, 0.5], ["Al", "1c", 0.5, 0.5, 0], ["C", "1b", 0, 0, 0.5]]}}, "notes_on_the_results": {"notes": ["The formation energy is relative to antiferromagnetic bcc Cr, ferromagnetic bcc Fe, fcc Al and graphite."]}, "run_times": {"relaxation_and_ground_state": ["The learned potential PET-OMat, first guess at the structure, which DFT may not use (5 atoms): 8 s on 4 vCPUs (AMD EPYC).", "r²SCAN single point, 19 runs: from 6 s (5 atoms, 144 k-points, spin-polarised) to 18 s (10 atoms, 384 k-points, spin-polarised, light settings) on 4 vCPUs, summing to 3.8 min.", "r²SCAN single point, 2 runs (10 atoms, spin-polarised): 11 s (432 k-points, light settings) and 15 s (9×9×9 k-mesh) on 16 vCPUs (Intel Xeon).", "r²SCAN relaxation (5 atoms, 686 k-points, spin-polarised, 9 steps): 20 s on 4 vCPUs (AMD EPYC).", "r²SCAN relaxation, 2 runs (spin-polarised): 13 s (5 atoms, 640 k-points, 7 steps) and 22 s (10 atoms, 7×7×7 k-mesh, 9 steps) on 16 vCPUs (AMD EPYC).", "r²SCAN single point with band energies (10 atoms, 9×9×9 k-mesh, bands at 280 k-points, spin-polarised): 13 s on 16 vCPUs (AMD EPYC).", "Together these used 37 vCPU-minutes."]}}